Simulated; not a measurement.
{"formula": "VO2", "space_group": "P-1", "property": "band gap", "method": {"name": "HSE06, without phonons or spin–orbit coupling", "program": "dft", "known_error": "In our tests on seven magnetic oxides of Ti or V, HSE06's gap was 0.9 to 2.2 eV wider than the measured one."}, "notes": ["The least direct gap is taken within one spin.", "HSE06's band edges were sought on its k-mesh, at points where the ground state's bands lie at or near their edges, and where its own levels pointed to a narrower gap. So a place that symmetry doesn't fix is usually taken from those bands, and is only rough.", "HSE06 can hold up moments and open a false gap in a compound that is really a metal, as many with one d electron or a mixed valence are.", "Coordinates of k are in the reciprocal axes of the conventional cell.", "The remaining notes are on the crystal's structure and ground state.", "r²SCAN+U can choose the wrong magnetic order, or give one to a crystal that really has none.", "A U can give moments to a compound with one d electron that really has none, as it does the metal SrVO₃, and VO₂, whose ions really pair."], "caution": "The crystal's structure or ground state is in some doubt; see the notes after the results.", "structure": {"cell": {"a": 5.208, "b": 5.362, "c": 7.161, "alpha": 81.48, "beta": 69.97, "gamma": 63.04}, "sites": [["V", "1a", 0, 0, 0], ["V", "2i", 0.2098, 0.5049, 0.6192], ["V", "2i", 0.4094, 0.0164, 0.2268], ["O", "2i", 0.0603, 0.7401, 0.8109], ["O", "2i", 0.1911, 0.1804, 0.777], ["O", "2i", 0.2229, 0.2995, 0.3925], ["O", "2i", 0.3792, 0.7168, 0.4096], ["O", "2i", 0.3921, 0.8261, 0.0184]], "relaxed_in": "r²SCAN+U (U = 1 eV on V)", "starting_structure": "a calculated one from the Alexandria database"}, "values": {"band_gap_eV": 2.2, "gap_type": "indirect, but nearly direct", "valence_top_at": "near k = (0.43, 0.55, 0.2)", "conduction_bottom_at": "Γ", "least_direct_gap_eV": 2.23, "least_direct_gap_at": "Γ", "sizes_of_the_largest_moments_within_atomic_spheres_μB": {"V": 0.79}}, "measured": ["Measured on VO2 (monoclinic): band gap 0.7 eV (semiconducting phase below 67 C).", "Measured on VO2 (monoclinic): band gap 0.7 eV (semiconducting phase below 68 C).", "Measured on VO2 (phase not stated): optical gap 0.6 eV (semiconducting low-temperature phase, approximate, gradual absorption edge, optical absorption)."], "ground_state": {"method": "r²SCAN+U", "program": "dft", "energy_above_hull_meV_per_atom": 51, "band_gap_eV": 0.65, "magnetic_order": "ferromagnetic"}, "notes_on_the_results": {"notes": ["Both edges belong to the majority spin.", "The remaining notes are on the crystal's structure and ground state.", "The crystal lies 51 meV per atom above another structure of this formula, one from our own calculations in space group P2_1/c.", "Another structure of this formula, a measured one (COD 3000344) in space group P2_1/c, lies 42 meV per atom below the crystal."]}, "run_times": {"this_property": ["HSE06 single point with band energies (15 atoms, 48 k-points, bands at 6 k-points, spin-polarised): 77 s on 16 vCPUs (AMD EPYC)."]}}